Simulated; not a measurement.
{"formula": "Ni2PtIn", "space_group": "P4/mmm", "property": "magnetic moments under pressure", "method": {"name": "r²SCAN, from cells of slightly less and more volume with the shape and atoms relaxed, at 0 K", "program": "dft", "known_error": "In our tests of r²SCAN on three strongly magnetic metals, the net moment's fall with pressure was within 12% of the measured one in two of them, but three times too small in YFe₂, and in 29 crystals whose d ln m/d ln V was 1 or more, another meta-GGA found no magnetic order in half, and typically differed by a factor of two in the rest."}, "notes": ["The values leave out spin–orbit coupling.", "The remaining notes are on the crystal's structure and ground state.", "r²SCAN can give a metal moments that are too large, or that the real one lacks, and can choose the wrong order."], "values": {"log_moment_slope_with_log_volume": 1.67, "hydrostatic_bulk_modulus_GPa": 184}, "structure": {"cell": {"a": 3.867, "c": 3.731}, "sites": [["Ni", "2e", 0, 0.5, 0.5], ["Pt", "1a", 0, 0, 0], ["In", "1c", 0.5, 0.5, 0]], "relaxed_in": "r²SCAN", "starting_structure": "a calculated one from the Alexandria database"}, "ground_state": {"method": "r²SCAN", "program": "dft", "energy_above_hull_meV_per_atom": 85, "magnetic_order": "ferromagnetic"}, "notes_on_the_results": {"notes": ["With 2% less and more volume (steps of 0.02 in ln V), and the shape and atoms relaxed, in the same magnetic order, the pressure changes by +3.86 and −3.49 GPa, which is a bulk modulus of 184 GPa. Each 1% of volume changes a by 0.28% and c by 0.43%.", "The integral of the spin density's size, which is 0.33 μB per atom, changes by −3.38% when squeezed and by +3.31% when stretched, so d ln m/d ln V is 1.67. The net moment changes by −0.025 and +0.023 μB per formula unit."]}, "run_times": {"this_property": ["r²SCAN relaxation in a fixed cell, 7 runs (4 atoms, 3,718 k-points, spin-polarised, 1 step): 8 to 24 s each on 16 vCPUs, summing to 1.9 min."]}}